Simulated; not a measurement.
{"formula": "BaF2", "space_group": "Fm-3m", "property": "the elastic constants, and the bulk, shear and Young's moduli", "method": {"name": "small strains, starting from the crystal as relaxed in PBE", "program": "our DFT code", "run_in": "PBE", "as_run": ["Our DFT code strained the relaxed crystal, in PBE."], "in_general": "The cell is strained slightly along each independent direction, its atoms are relaxed, and the elastic constants are read from the stresses, in the ground state's own method and magnetic order. The moduli are Hill's means for a dense polycrystal at 0 K. They say how a perfect crystal gives at first, and nothing of when it yields or breaks. Our DFT code, VASP or ABINIT gives the forces and stresses, and our own scripts fit the constants to them. Outside our DFT code they also relax the atoms, and they correct VASP's stress for its cutoff."}, "notes": ["Our DFT code strained the relaxed crystal, in PBE."], "values": {"bulk_modulus_in_GPa": 54, "shear_modulus_in_GPa": 24, "Young's_modulus_in_GPa": 63}, "structure": {"cell": {"a": 6.247}, "sites": [["Ba", "4a", 0, 0, 0], ["F", "8c", 0.25, 0.25, 0.25]], "relaxed_in": "PBE", "starting_structure": "a measured one from the Crystallography Open Database"}, "notes_on_the_results": {"notes": ["Elastic constants in GPa (atoms relaxed under strains of about 1%): C₁₁ = 87.5, C₁₂ = 37.2, C₄₄ = 23.2.", "A polycrystal, by Hill's mean: bulk modulus 54.0 GPa, shear modulus 24.0 GPa, Young's modulus 62.6 GPa, Poisson's ratio 0.31."]}, "run_times": {"this_calculation": ["Our DFT code, PBE relaxation in a fixed cell for the elastic constants, 2 runs (3 atoms, 7×7×7 k-mesh, 3 steps): 3 to 7 s each on 4 vCPUs (Intel Xeon)."]}}